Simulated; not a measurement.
{"formula": "BaAsSe2", "space_group": "C2", "property": "electronic permittivity and Born charges", "method": {"name": "HSE06 perturbation theory, with the ions held, on the structure from r²SCAN+rVV10", "program": "dft", "known_error": "In our tests of HSE06 on 19 crystals without moments, the electronic permittivity was typically 2% from the measured one, and at worst 35% too low."}, "notes": ["The indices and the reflectance, at normal incidence, hold well below the gap and above the vibrations, and the polarisability is by Clausius and Mossotti's relation. A single permittivity is a mean over directions, and the single index and the reflectance follow from the mean electronic permittivity. The principal indices are listed lowest first, and the birefringence is their spread.", "Tensors have x along a and y in the plane of a and b, and a Born tensor is that of the atom at its site's listed position, with a row for each direction of the field. An element's sites are numbered in the structure's order.", "The structure's stability wasn't tested in HSE06.", "The remaining notes are on the crystal's structure and ground state.", "The gap in r²SCAN+rVV10 is typically 20 to 30% too narrow, by our tests."], "caution": "Some of these results are doubtful; see the notes after them.", "structure": {"cell": {"a": 12.463, "b": 6.481, "c": 6.125, "beta": 91.24}, "sites": [["Ba", "4c", 0.1818, 0, 0.2499], ["As", "4c", 0.0172, 0.5357, 0.6987], ["Se", "4c", 0.0799, 0.879, 0.7483], ["Se", "4c", 0.1743, 0.5029, 0.2437]], "relaxed_in": "r²SCAN+rVV10", "starting_structure": "a calculated one from the Alexandria database"}, "values": {"electronic_permittivity": 6.63, "refractive_index": 2.57, "principal_refractive_indices": [2.376, 2.38, 2.929], "birefringence": 0.553, "reflectance_below_the_gap": 0.194, "electronic_polarisability_Å3_per_formula_unit": 19.3, "electronic_permittivity_tensor": [[8.55, 0, -0.27], [0, 5.66, 0], [-0.27, 0, 5.67]], "born_charges_e": [{"site": "Ba", "mean": 2.89, "tensor": [[3.1, 0.59, -0.02], [0.74, 2.86, 0.02], [-0.02, 0.01, 2.71]]}, {"site": "As", "mean": 0.67, "tensor": [[0.53, 1.34, -0.29], [0.64, 0.93, -0.01], [-0.28, 0.24, 0.54]]}, {"site": "Se1", "mean": -1.9, "tensor": [[-2.08, -1.24, -0.05], [-0.46, -2.06, -0.11], [-0.02, -0.39, -1.56]]}, {"site": "Se2", "mean": -1.65, "tensor": [[-1.54, -0.26, 0.36], [0.16, -1.72, 0], [0.33, 0.02, -1.69]]}]}, "ground_state": {"method": "r²SCAN+rVV10", "program": "dft", "energy_above_hull_meV_per_atom": 77, "magnetic_order": "none"}, "notes_on_the_results": {"notes": ["Those differ slightly, which adds to the error of any difference between the runs, and can by itself fail a check.", "The field's first k-mesh was too coarse, so HSE06's response is from a finer one.", "Where the gap without exact exchange is narrow or closed, as it is here, HSE06's electronic permittivity can be far off."]}, "run_times": {"this_property": ["HSE06 single point (8 atoms, 16 k-points): 17 s on 16 vCPUs (Intel Xeon).", "HSE06 DFPT permittivity and Born charges with their ground state (8 atoms, 16 k-points): 10 min on 16 vCPUs (Intel Xeon).", "r²SCAN DFPT permittivity and Born charges with their ground state (8 atoms, 16 k-points): 56 s on 4 vCPUs (AMD EPYC).", "r²SCAN DFPT permittivity and Born charges with their ground state (8 atoms, 72 k-points, 8×8×8 k-mesh for the density and further k-points of its own for the field's response): 2.8 min on 16 vCPUs (AMD EPYC).", "HSE06 DFPT permittivity and Born charges with their ground state (8 atoms, 90 k-points, further k-points of its own for the field's response): 11 min on 32 vCPUs (Intel Xeon).", "Together these used 9.3 vCPU-hours."]}}